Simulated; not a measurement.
{"formula": "Zn2In2S5", "space_group": "R3m", "property": "a U for most anions' p and metals' d shells, and the gap", "method": {"name": "ACBN0, starting from the crystal as relaxed in r²SCAN+rVV10", "program": "Octopus 16.4; Quantum ESPRESSO 7.5", "run_in": "PBEsol+U by ACBN0", "as_run": ["Octopus calculated a U, less its J, for each shell below, from its own orbitals and occupations by ACBN0, self-consistently in PBEsol, without spin or spin–orbit coupling and with no atom moved."], "by_quantity": ["band gap: PBEsol with ACBN0's U's"], "in_general": "ACBN0 gives most anions' p shells and most metals' filled or filling d shells a U, from their Hartree–Fock energy, self-consistently in PBEsol without spin–orbit coupling. Its orbitals aren't orthogonalised, which can change gaps by 1 eV. A magnet starts from its ground state's order, and its orbitals' states aren't searched. On 67 crystals, four magnetic, our tests missed measured gaps by 0.5 eV on average, and by up to 2.4. Octopus calculates the U's and the bands, and Quantum ESPRESSO checks the gap with the same U's. Our own scripts read the gaps from them."}, "notes": ["Octopus calculated a U, less its J, for each shell below, from its own orbitals and occupations by ACBN0, self-consistently in PBEsol, without spin or spin–orbit coupling and with no atom moved.", "The band edges were sought on the k-mesh, and at the ground state's own edges and nearest valleys."], "values": {"band_gap_by_ACBN0_in_eV": 0.55, "mean_U_of_the_most_electronegative_anion's_p_shell_by_ACBN0_in_eV": 4.5}, "structure": {"cell": {"a": 3.864, "c": 45.492}, "sites": [["Zn", "3a", 0, 0, 0], ["Zn", "3a", 0, 0, 0.1691], ["In", "3a", 0, 0, 0.407], ["In", "3a", 0, 0, 0.585], ["S", "3a", 0, 0, 0.0961], ["S", "3a", 0, 0, 0.2233], ["S", "3a", 0, 0, 0.3522], ["S", "3a", 0, 0, 0.4886], ["S", "3a", 0, 0, 0.951]], "relaxed_in": "r²SCAN+rVV10", "starting_structure": "a calculated one from the Materials Project"}, "notes_on_the_results": {"notes": ["Hubbard U: In1 4d 15.93, In2 4d 16.00, Zn1 3d 10.80, Zn2 3d 11.65, S1 3p 4.52, S2 3p 4.58, S3 3p 4.55, S4 3p 4.15 and S5 3p 4.59 eV. No other shell gets one. A state counts towards a U by its share on that shell, so the U is smaller, often by half, where the shell's band mixes with another.", "Band gap: those U's give 0.55 eV (Quantum ESPRESSO, which checks it, gives 0.58 eV). It is direct. In plain PBEsol, on the same structure, the gap is 0.08 eV."]}, "run_times": {"this_calculation": ["Octopus, PBEsol ACBN0 self-consistent DFT+U ground state with a second run without U (9 atoms, 32 k-points, 24×90×24 real-space grid): 21 min on 16 vCPUs (Intel Xeon)."]}}